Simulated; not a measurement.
{"material": "amorphous Sc₀.₈Si₀.₂O₀.₉₇N₀.₄₂ on GaN", "family": "amorphous insulators on GaN and silicon carbide", "design": {"channel": "GaN", "host": "Sc", "guest": "Si", "share": 0.2, "nitrogen": 0.3}, "what": "one cell of amorphous Sc₀.₈Si₀.₂O₀.₉₇N₀.₄₂", "formula": "Sc37N19O45Si9", "method": "Quenched from the melt with the learned potential PET-MAD, which also gave the vibrations, and relaxed with its cell in r²SCAN (our DFT code). The gap with vibrations is from one snapshot, so its difference from the gap at rest is noisy. A gap is at Γ. It passes over one filled level for every 20 anions, and up to as many empty ones that are spread over fewer than ten atoms. The optical permittivity is from r²SCAN in VASP.", "check_against_measurements": {"summary": "Barriers for holes were compared with 18 photoemission values from three groups, mostly of simple oxides on GaN. A change of insulator within one group's values was 0.63 eV off, against 1.03 eV for predicting no change, but among the metal oxides alone it was hardly better than predicting no change. Barriers for electrons failed the same check (1.6 eV off, no better than no change), and oxynitrides, the interface's own dipole and the other properties are unchecked.", "properties": {"barrier for holes": {"bar": "missed, with an error in a change of 0.63 eV, where 0.5 was allowed and predicting no change gives 1.03", "least_change_taken_as_resolved": "0.65 eV"}}, "failed": {"barrier for electrons": "an error in a change of 1.63 eV, against a bar of 0.50 and 1.60 for predicting no change"}}, "known_limit": "Against 12 measured cases on GaN and SiC, ten of this method's conduction edges were within about 0.8 eV, as often high as low. MgO's was about 3 eV too low, and that of an oxide of Al and Ti 1.5 eV too high. So a change in the barrier for electrons between insulators was no better than predicting none.", "caveats": ["By our own rule, a cell is partly crystallised if its cations' strongest Bragg peak is over half a perfect crystal's. Glassy ones have 0.15 to 0.4 of it, and some lie between.", "The hybrid's gaps of these glasses can miss those of real films by about 2 eV either way. Silica's is 9.9 eV against a measured 8.9 (Afanas'ev and Stesmans, 2000), and MgO's barriers on GaN are 2.3 eV for holes and 0.1 for electrons, against a measured 1.2 and 2.8 (Supardan and colleagues, 2019)."], "quench_ps": 14.1, "partly_crystallised": false, "gap_ev": {"r2scan": 3.204, "hse06": 4.159, "dielectric_dependent_pbe0": 4.666, "dielectric_dependent_pbe0_with_vibrations": 4.558}, "cations": {"Sc": {"anions_around": 5.811, "median_bond_angstrom": 2.143}, "Si": {"anions_around": 4.0, "median_bond_angstrom": 1.673}}, "largest_force_left_ev_angstrom": 0.052, "structure_from_learned_potential": {"lattice_angstrom": [[11.17, 0.0, 0.0], [0.0, 11.17, 0.0], [0.0, 0.0, 11.17]], "sites_fractional": [["O", 0.0289, 0.668, 0.8563], ["Sc", 0.8162, 0.8526, 0.114], ["O", 0.6847, 0.2293, 0.8054], ["N", 0.1997, 0.0959, 0.6838], ["Sc", 0.144, 0.2568, 0.5948], ["O", 0.7137, 0.3275, 0.0818], ["Sc", 0.0074, 0.6771, 0.2825], ["N", 0.2495, 0.3958, 0.5284], ["O", 0.5183, 0.6897, 0.8551], ["Sc", 0.0929, 0.4648, 0.1304], ["O", 0.6284, 0.5711, 0.277], ["Si", 0.3333, 0.4915, 0.6128], ["O", 0.9754, 0.5807, 0.6445], ["Sc", 0.7988, 0.554, 0.6891], ["O", 0.5863, 0.3317, 0.4087], ["O", 0.345, 0.056, 0.1637], ["O", 0.0608, 0.4405, 0.9554], ["Sc", 0.101, 0.5116, 0.7927], ["Sc", 0.8874, 0.044, 0.9095], ["O", 0.9247, 0.5571, 0.1558], ["O", 0.4441, 0.8287, 0.0992], ["Sc", 0.8488, 0.1143, 0.635], ["Sc", 0.6156, 0.1264, 0.4072], ["Si", 0.9667, 0.378, 0.3748], ["Sc", 0.1389, 0.9658, 0.5498], ["O", 0.7951, 0.0228, 0.0635], ["N", 0.7857, 0.9762, 0.7463], ["N", 0.8165, 0.3843, 0.3456], ["Sc", 0.3971, 0.5706, 0.8988], ["Sc", 0.8191, 0.1661, 0.1646], ["O", 0.013, 0.5148, 0.4164], ["N", 0.9636, 0.8503, 0.235], ["Si", 0.6064, 0.8743, 0.3828], ["N", 0.7217, 0.6757, 0.0583], ["O", 0.7409, 0.215, 0.5201], ["Sc", 0.8068, 0.3176, 0.8992], ["O", 0.9177, 0.2209, 0.0089], ["Sc", 0.3015, 0.7787, 0.4419], ["N", 0.2855, 0.9506, 0.8722], ["Sc", 0.4216, 0.8352, 0.9138], ["O", 0.5942, 0.9131, 0.9532], ["Sc", 0.4083, 0.3138, 0.4463], ["Sc", 0.3291, 0.0452, 0.3622], ["N", 0.0577, 0.3242, 0.2634], ["O", 0.1012, 0.0669, 0.2], ["O", 0.3902, 0.468, 0.3221], ["N", 0.2015, 0.8945, 0.3373], ["Sc", 0.87, 0.9161, 0.4028], ["Sc", 0.1381, 0.7969, 0.9195], ["O", 0.3627, 0.6071, 0.5234], ["O", 0.4302, 0.5704, 0.1015], ["O", 0.1809, 0.1212, 0.4521], ["O", 0.5734, 0.7645, 0.4756], ["Sc", 0.2947, 0.7217, 0.1449], ["Si", 0.1621, 0.0033, 0.7951], ["O", 0.1625, 0.8618, 0.0981], ["O", 0.9068, 0.7204, 0.4542], ["N", 0.1442, 0.687, 0.4814], ["O", 0.4906, 0.3475, 0.1384], ["O", 0.2253, 0.211, 0.9996], ["N", 0.6978, 0.9595, 0.4708], ["O", 0.7532, 0.7296, 0.7148], ["Si", 0.0097, 0.6351, 0.5147], ["Sc", 0.3952, 0.2489, 0.9373], ["O", 0.4524, 0.1433, 0.5067], ["O", 0.8687, 0.0759, 0.3049], ["Sc", 0.5708, 0.7004, 0.1596], ["Sc", 0.5542, 0.3312, 0.7376], ["Sc", 0.5107, 0.6009, 0.4089], ["N", 0.8115, 0.4952, 0.855], ["O", 0.2695, 0.3965, 0.1277], ["O", 0.4531, 0.1835, 0.7742], ["O", 0.1139, 0.34, 0.749], ["O", 0.4688, 0.4, 0.8764], ["O", 0.2844, 0.5339, 0.744], ["Sc", 0.387, 0.0529, 0.6549], ["Sc", 0.6826, 0.7619, 0.8976], ["Sc", 0.8927, 0.6152, 0.9719], ["Sc", 0.5174, 0.0052, 0.1354], ["O", 0.9898, 0.2862, 0.4902], ["N", 0.8759, 0.823, 0.9364], ["O", 0.4996, 0.9656, 0.337], ["Si", 0.3958, 0.4494, 0.1766], ["N", 0.1648, 0.6072, 0.2232], ["N", 0.2832, 0.7011, 0.9534], ["O", 0.4638, 0.4234, 0.6123], ["O", 0.9174, 0.1976, 0.7825], ["N", 0.6322, 0.1491, 0.2233], ["Sc", 0.0189, 0.1386, 0.3754], ["Sc", 0.0676, 0.2422, 0.8952], ["Sc", 0.6017, 0.0664, 0.8469], ["Sc", 0.2197, 0.0289, 0.0306], ["N", 0.0699, 0.0425, 0.9095], ["O", 0.3356, 0.2268, 0.3139], ["O", 0.326, 0.9268, 0.5379], ["O", 0.6705, 0.8366, 0.2538], ["N", 0.9646, 0.0155, 0.5196], ["O", 0.4128, 0.7082, 0.3064], ["Sc", 0.2133, 0.2294, 0.1938], ["Sc", 0.9128, 0.8216, 0.7605], ["N", 0.5327, 0.1532, 0.0059], ["O", 0.096, 0.8805, 0.7333], ["Sc", 0.2151, 0.5318, 0.3929], ["Si", 0.7207, 0.3506, 0.4629], ["Sc", 0.7551, 0.4861, 0.191], ["Sc", 0.6615, 0.876, 0.635], ["Si", 0.1021, 0.9173, 0.2258], ["Si", 0.5908, 0.2442, 0.1144], ["O", 0.5245, 0.9503, 0.7215], ["O", 0.7165, 0.4448, 0.575]]}, "structure_after_r2scan": {"lattice_angstrom": [[11.266, -0.091, 0.216], [-0.091, 11.213, 0.04], [0.216, 0.04, 10.891]], "sites_fractional": [["O", 0.0643, 0.6181, 0.9534], ["Sc", 0.8223, 0.839, 0.1253], ["O", 0.6978, 0.2394, 0.7889], ["N", 0.1899, 0.0974, 0.6841], ["Sc", 0.1389, 0.2518, 0.5907], ["O", 0.7186, 0.3329, 0.0865], ["Sc", 0.0146, 0.6802, 0.2932], ["N", 0.2485, 0.3916, 0.5271], ["O", 0.5296, 0.7084, 0.8348], ["Sc", 0.0892, 0.4866, 0.1129], ["O", 0.6257, 0.5678, 0.2793], ["Si", 0.3253, 0.4891, 0.6152], ["O", 0.9871, 0.6074, 0.6715], ["Sc", 0.8071, 0.5575, 0.6902], ["O", 0.5849, 0.3351, 0.4118], ["O", 0.3587, 0.045, 0.1538], ["O", 0.0521, 0.3846, 0.9672], ["Sc", 0.0737, 0.492, 0.8141], ["Sc", 0.8916, 0.0297, 0.9149], ["O", 0.9175, 0.5672, 0.1651], ["O", 0.4557, 0.8257, 0.0934], ["Sc", 0.8392, 0.1152, 0.6403], ["Sc", 0.6071, 0.1212, 0.4119], ["Si", 0.9647, 0.3821, 0.3853], ["Sc", 0.1383, 0.9659, 0.5424], ["O", 0.7849, 0.9981, 0.0717], ["N", 0.7745, 0.9711, 0.7529], ["N", 0.8167, 0.3891, 0.3602], ["Sc", 0.405, 0.5837, 0.8846], ["Sc", 0.8069, 0.1505, 0.1634], ["O", 0.0066, 0.5162, 0.4391], ["N", 0.9685, 0.8524, 0.2442], ["Si", 0.6012, 0.8694, 0.3858], ["N", 0.719, 0.6911, 0.049], ["O", 0.7273, 0.2109, 0.5257], ["Sc", 0.8215, 0.3099, 0.8958], ["O", 0.9055, 0.194, 0.0099], ["Sc", 0.3059, 0.7813, 0.4421], ["N", 0.2943, 0.9619, 0.8569], ["Sc", 0.4274, 0.8467, 0.8983], ["O", 0.5896, 0.9325, 0.9465], ["Sc", 0.4022, 0.3138, 0.4355], ["Sc", 0.3291, 0.0506, 0.347], ["N", 0.0582, 0.3405, 0.2675], ["O", 0.1078, 0.0695, 0.2014], ["O", 0.3865, 0.4697, 0.3145], ["N", 0.2051, 0.8991, 0.3391], ["Sc", 0.863, 0.915, 0.4094], ["Sc", 0.1316, 0.7861, 0.9245], ["O", 0.346, 0.6087, 0.5241], ["O", 0.4344, 0.5761, 0.0907], ["O", 0.1727, 0.1216, 0.4456], ["O", 0.5613, 0.7601, 0.483], ["Sc", 0.302, 0.7278, 0.1385], ["Si", 0.1614, 0.9953, 0.7947], ["O", 0.1677, 0.8619, 0.0985], ["O", 0.905, 0.7248, 0.4806], ["N", 0.1412, 0.6919, 0.4698], ["O", 0.487, 0.3514, 0.126], ["O", 0.2375, 0.2075, 0.9918], ["N", 0.688, 0.9548, 0.4767], ["O", 0.7549, 0.7278, 0.7124], ["Si", 0.0141, 0.6438, 0.5288], ["Sc", 0.4082, 0.2625, 0.9342], ["O", 0.4393, 0.143, 0.4943], ["O", 0.8637, 0.0762, 0.3109], ["Sc", 0.5681, 0.6989, 0.1599], ["Sc", 0.5648, 0.3419, 0.7191], ["Sc", 0.5028, 0.5928, 0.4152], ["N", 0.8518, 0.4897, 0.849], ["O", 0.2687, 0.41, 0.1102], ["O", 0.4612, 0.1938, 0.7636], ["O", 0.1045, 0.3364, 0.7442], ["O", 0.4837, 0.4132, 0.8634], ["O", 0.2767, 0.5248, 0.7523], ["Sc", 0.3777, 0.0533, 0.662], ["Sc", 0.6889, 0.7894, 0.8929], ["Sc", 0.8824, 0.6249, 0.9763], ["Sc", 0.529, 0.0042, 0.1229], ["O", 0.9807, 0.2805, 0.4959], ["N", 0.8983, 0.8132, 0.9192], ["O", 0.4998, 0.9583, 0.3347], ["Si", 0.3938, 0.4547, 0.165], ["N", 0.1673, 0.6131, 0.2238], ["N", 0.2944, 0.714, 0.9445], ["O", 0.4616, 0.4371, 0.5995], ["O", 0.924, 0.1802, 0.783], ["N", 0.6239, 0.1534, 0.2245], ["Sc", 0.0145, 0.14, 0.3731], ["Sc", 0.0765, 0.2234, 0.8892], ["Sc", 0.6044, 0.0794, 0.833], ["Sc", 0.2328, 0.0283, 0.0263], ["N", 0.0734, 0.0276, 0.9187], ["O", 0.3255, 0.2325, 0.2971], ["O", 0.3206, 0.9257, 0.5449], ["O", 0.6773, 0.826, 0.2624], ["N", 0.9581, 0.0067, 0.53], ["O", 0.4164, 0.7061, 0.3057], ["Sc", 0.2007, 0.2475, 0.1825], ["Sc", 0.9071, 0.8372, 0.7297], ["N", 0.5455, 0.1647, 0.9973], ["O", 0.0983, 0.8719, 0.7318], ["Sc", 0.2107, 0.5311, 0.3917], ["Si", 0.7142, 0.3483, 0.4722], ["Sc", 0.7574, 0.4792, 0.2073], ["Sc", 0.642, 0.8608, 0.6366], ["Si", 0.1066, 0.9197, 0.2283], ["Si", 0.592, 0.2519, 0.1128], ["O", 0.5182, 0.9552, 0.7192], ["O", 0.7095, 0.4356, 0.5945]]}, "run_times": ["r²SCAN and HSE06 on the channel's crystal in our DFT code (4 atoms): 11 s on 16 vCPUs (Intel Xeon).", "melt, quench and vibrations of the glass with PET-MAD, 6 runs (110 atoms): 1,286 to 1,954 s each on 4 vCPUs (AMD EPYC, Intel Xeon).", "r²SCAN relaxation of the glass in our DFT code, 6 runs (110 atoms): 197 to 553 s each on 16 vCPUs (Intel Xeon).", "levels of the glass in our DFT code, once with HSE06 and twice with dielectric-dependent PBE0, 6 runs (110 atoms): 325 to 717 s each on 16 vCPUs (Intel Xeon).", "melt and quench of the insulator on the channel with PET-MAD, 10 runs (295 atoms): 1,172 to 1,788 s each on 16 vCPUs (AMD EPYC).", "r²SCAN relaxation of the stack in our DFT code, 10 runs (385 atoms): 402 to 968 s each on 16 vCPUs (Intel Xeon)."]}